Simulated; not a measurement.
{"formula": "Ce4Sb3", "space_group": "I-43d", "property": "magnetic moments under pressure", "method": {"name": "r²SCAN+rVV10, from cells of slightly less and more volume with the shape and atoms relaxed, at 0 K", "program": "dft", "known_error": "In our tests of r²SCAN on three strongly magnetic metals, the net moment's fall with pressure was within 12% of the measured one in two of them, but three times too small in YFe₂, and in 29 crystals whose d ln m/d ln V was 1 or more, another meta-GGA found no magnetic order in half, and typically differed by a factor of two in the rest."}, "notes": ["The values leave out spin–orbit coupling.", "The remaining notes are on the crystal's structure and ground state.", "r²SCAN leaves the 4f electron of trivalent Ce at the Fermi level, which can make an insulator a metal. A partly filled 4f shell has several states in r²SCAN, and a calculation can end in one that is up to 0.1 eV per atom above the lowest.", "r²SCAN+rVV10 can give a metal moments that are too large, or that the real one lacks, and can choose the wrong order."], "caution": "Some of these results are doubtful; see the notes after them.", "structure": {"cell": {"a": 9.579}, "sites": [["Ce", "16c", 0.0721, 0.0721, 0.0721], ["Sb", "12a", 0.375, 0, 0.25]], "relaxed_in": "r²SCAN+rVV10", "starting_structure": "a calculated one from the Materials Project"}, "values": {"log_moment_slope_with_log_volume": 0.3, "hydrostatic_bulk_modulus_GPa": 58.0}, "ground_state": {"method": "r²SCAN+rVV10", "program": "dft", "energy_above_hull_meV_per_atom": 0, "magnetic_order": "ferromagnetic", "kind_of_order_is_decided_in_this_method": false}, "notes_on_the_results": {"notes": ["With 2% less and more volume (steps of 0.02 in ln V), and the shape and atoms relaxed, in the same magnetic order, the pressure changes by +1.21 and −1.11 GPa, which is a bulk modulus of 58.0 GPa.", "The integral of the spin density's size, which is 1.04 μB per atom, changes by −0.66% when squeezed and by +0.55% when stretched, so d ln m/d ln V is 0.30. The net moment changes by −0.031 and +0.023 μB per formula unit.", "Its elastic constants didn't settle whether the structure is mechanically stable, and these results are for it with its symmetry kept.", "The remaining notes are on the crystal's structure and ground state.", "The magnetic order is undecided, since the states that were compared may fill their orbitals differently."]}, "run_times": {"this_property": ["r²SCAN+rVV10 relaxation in a fixed cell, 3 runs (14 atoms, 6×6×6 k-mesh, spin-polarised): from 4.2 min (1 step) to 6.5 min (3 steps) on 16 vCPUs (AMD EPYC), summing to 17 min."]}}